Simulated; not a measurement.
{"series": "Responses to fields and strains: ZrO2 with 2n Sc on cation sites and n anion vacancies, in a cell of 32 formula units, stress-free", "what_changes": "the number n", "about": "These values are gathered from the members' own records, and the series may have further members that aren't given here. A pair of members is compared in the methods that have both. The methods disagree on it if two put it in opposite orders, each by more than any stated margin, and it's otherwise too close to tell if one is within that margin. Signs are counted likewise. A percentage is null where the mean size is within the margin. Agreement between methods doesn't show that they're right.", "quantities": [{"quantity": "the polar phase's mean static permittivity", "methods_and_checks": ["DFT, for one domain at 0 K, from structures that the learned potential PET-MAD proposed. Each functional has its own relaxations. Against measurements, the static permittivity of stress-free cells in r²SCAN+rVV10 had errors of −31 to +145% (8 values) in HfO2 and its alloys and −11 to +27% (6 values) in ZrO2 and its alloys."], "members": [{"member": "n = 0 (Zr32O64)", "r²SCAN+rVV10": 25.0, "r²SCAN": 25.8, "PBEsol": 26.4, "LDA": 24.5, "HSE06": 24.8}, {"member": "n = 1 (Zr30Sc2O63)", "r²SCAN+rVV10": 24.9, "r²SCAN": 25.6, "PBEsol": 26.2, "LDA": 24.5, "HSE06": 24.6}, {"member": "n = 2 (Zr28Sc4O62)", "note": "In r²SCAN+rVV10, r²SCAN, LDA and HSE06 the polar cell lies 25 to 38% of the way from the pure phase to the tetragonal phase, so its piezoelectric constants can be far from an undistorted one's.", "r²SCAN+rVV10": 32.4, "r²SCAN": 30.2, "PBEsol": 33.2, "LDA": 38.8, "HSE06": 28.6}, {"member": "n = 3 (Zr26Sc6O61)", "note": "In HSE06 the polar cell lies 25% of the way from the pure phase to the tetragonal phase, so its piezoelectric constants can be far from an undistorted one's. Of two searches for the stress-free polar phase, before any neutral vacancy was added, the less distorted cell was kept, which lay 23% of the way to another phase or variant. The other, at 27%, was 17 meV per formula unit lower in r²SCAN+rVV10.", "r²SCAN+rVV10": 28.4, "r²SCAN": 28.7, "PBEsol": 29.3, "HSE06": 27.7}], "agreement": {"all methods": {"on_each_member's_sign": {"agree": 4, "disagree": 0}, "on_each_pair's_order": {"agree": 5, "disagree": 0, "too_close_to_tell": 1}}, "r²SCAN against r²SCAN+rVV10": {"on_each_member's_sign": {"agree": 4, "disagree": 0}, "on_each_pair's_order": {"agree": 5, "disagree": 0, "too_close_to_tell": 1}, "mean_difference": -0.1, "mean_absolute_difference_as_percent_of_the_mean_size": 3.6, "mean_absolute_difference_in_changes_between_members_as_percent_of_their_mean_size": 36.3}, "PBEsol against r²SCAN+rVV10": {"on_each_member's_sign": {"agree": 4, "disagree": 0}, "on_each_pair's_order": {"agree": 5, "disagree": 0, "too_close_to_tell": 1}, "mean_difference": 1.1, "mean_absolute_difference_as_percent_of_the_mean_size": 4.0, "mean_absolute_difference_in_changes_between_members_as_percent_of_their_mean_size": 8.5}, "HSE06 against r²SCAN+rVV10": {"on_each_member's_sign": {"agree": 4, "disagree": 0}, "on_each_pair's_order": {"agree": 5, "disagree": 0, "too_close_to_tell": 1}, "mean_difference": -1.25, "mean_absolute_difference_as_percent_of_the_mean_size": 4.5, "mean_absolute_difference_in_changes_between_members_as_percent_of_their_mean_size": 43.2}, "LDA against r²SCAN+rVV10": {"on_each_member's_sign": {"agree": 3, "disagree": 0}, "on_each_pair's_order": {"agree": 2, "disagree": 0, "too_close_to_tell": 1}, "mean_difference": 1.83, "mean_absolute_difference_as_percent_of_the_mean_size": 8.9, "mean_absolute_difference_in_changes_between_members_as_percent_of_their_mean_size": 92.0}}}, {"quantity": "the polar phase's e33, in C/m²", "methods_and_checks": ["DFT, for one domain at 0 K, from structures that the learned potential PET-MAD proposed. Each functional has its own relaxations. Signs are for an axis along the polarisation, as counted from the fluorite structure. This quantity wasn't checked against measurements in HfO2 or ZrO2."], "members": [{"member": "n = 0 (Zr32O64)", "r²SCAN+rVV10": -1.66, "r²SCAN": -1.48, "PBEsol": -1.56, "LDA": -1.78, "HSE06": -1.41}, {"member": "n = 1 (Zr30Sc2O63)", "r²SCAN+rVV10": -1.43, "r²SCAN": -1.25, "PBEsol": -1.35, "LDA": -1.57, "HSE06": -1.18}, {"member": "n = 2 (Zr28Sc4O62)", "note": "In r²SCAN+rVV10, r²SCAN, LDA and HSE06 the polar cell lies 25 to 38% of the way from the pure phase to the tetragonal phase, so its piezoelectric constants can be far from an undistorted one's.", "r²SCAN": -0.4, "PBEsol": -0.19, "LDA": 0.48}, {"member": "n = 3 (Zr26Sc6O61)", "note": "In HSE06 the polar cell lies 25% of the way from the pure phase to the tetragonal phase, so its piezoelectric constants can be far from an undistorted one's. Of two searches for the stress-free polar phase, before any neutral vacancy was added, the less distorted cell was kept, which lay 23% of the way to another phase or variant. The other, at 27%, was 17 meV per formula unit lower in r²SCAN+rVV10.", "r²SCAN": -0.09, "PBEsol": -0.37, "HSE06": 0.0}]}, {"quantity": "the polar phase's d33 with its plane clamped, in pm/V", "methods_and_checks": ["DFT, for one domain at 0 K, from structures that the learned potential PET-MAD proposed. Each functional has its own relaxations. Signs are for an axis along the polarisation, as counted from the fluorite structure. This quantity wasn't checked against measurements in HfO2 or ZrO2."], "members": [{"member": "n = 0 (Zr32O64)", "r²SCAN+rVV10": -4.43, "r²SCAN": -3.9, "PBEsol": -4.29, "LDA": -4.76, "HSE06": -3.56}, {"member": "n = 1 (Zr30Sc2O63)", "r²SCAN+rVV10": -3.77, "r²SCAN": -3.29, "PBEsol": -3.69, "LDA": -4.13, "HSE06": -2.99}, {"member": "n = 2 (Zr28Sc4O62)", "note": "In r²SCAN+rVV10, r²SCAN, LDA and HSE06 the polar cell lies 25 to 38% of the way from the pure phase to the tetragonal phase, so its piezoelectric constants can be far from an undistorted one's.", "r²SCAN": -0.88, "PBEsol": -0.16, "LDA": 1.36, "HSE06": -0.61}, {"member": "n = 3 (Zr26Sc6O61)", "note": "In HSE06 the polar cell lies 25% of the way from the pure phase to the tetragonal phase, so its piezoelectric constants can be far from an undistorted one's. Of two searches for the stress-free polar phase, before any neutral vacancy was added, the less distorted cell was kept, which lay 23% of the way to another phase or variant. The other, at 27%, was 17 meV per formula unit lower in r²SCAN+rVV10.", "r²SCAN": 0.99, "PBEsol": -0.45, "HSE06": 1.3}]}, {"quantity": "the tetragonal phase's mean static permittivity", "methods_and_checks": ["DFT, for one domain at 0 K, from structures that the learned potential PET-MAD proposed. Each functional has its own relaxations. Against measurements, the static permittivity of stress-free cells in r²SCAN+rVV10 had errors of −31 to +145% (8 values) in HfO2 and its alloys and −11 to +27% (6 values) in ZrO2 and its alloys."], "members": [{"member": "n = 0 (Zr32O64)", "r²SCAN+rVV10": 48.7, "r²SCAN": 56.8, "PBEsol": 51.5, "LDA": 40.2, "HSE06": 52.3}, {"member": "n = 1 (Zr30Sc2O63)", "r²SCAN+rVV10": 44.1, "r²SCAN": 51.1, "PBEsol": 47.5, "LDA": 37.8, "HSE06": 47.6}, {"member": "n = 2 (Zr28Sc4O62)", "r²SCAN+rVV10": 38.4, "r²SCAN": 41.6, "PBEsol": 41.2, "LDA": 35.0, "HSE06": 35.3}, {"member": "n = 3 (Zr26Sc6O61)", "r²SCAN+rVV10": 29.4, "r²SCAN": 30.8, "PBEsol": 31.3, "LDA": 29.2, "HSE06": 29.3}], "agreement": {"margin": 0.4, "all methods": {"on_each_member's_sign": {"agree": 4, "disagree": 0}, "on_each_pair's_order": {"agree": 6, "disagree": 0}}, "r²SCAN against r²SCAN+rVV10": {"on_each_member's_sign": {"agree": 4, "disagree": 0}, "on_each_pair's_order": {"agree": 6, "disagree": 0}, "mean_difference": 4.92, "mean_absolute_difference_as_percent_of_the_mean_size": 12.3, "mean_absolute_difference_in_changes_between_members_as_percent_of_their_mean_size": 37.6}, "PBEsol against r²SCAN+rVV10": {"on_each_member's_sign": {"agree": 4, "disagree": 0}, "on_each_pair's_order": {"agree": 6, "disagree": 0}, "mean_difference": 2.73, "mean_absolute_difference_as_percent_of_the_mean_size": 6.8, "mean_absolute_difference_in_changes_between_members_as_percent_of_their_mean_size": 7.1}, "LDA against r²SCAN+rVV10": {"on_each_member's_sign": {"agree": 4, "disagree": 0}, "on_each_pair's_order": {"agree": 6, "disagree": 0}, "mean_difference": -4.6, "mean_absolute_difference_as_percent_of_the_mean_size": 11.5, "mean_absolute_difference_in_changes_between_members_as_percent_of_their_mean_size": 43.7}, "HSE06 against r²SCAN+rVV10": {"on_each_member's_sign": {"agree": 4, "disagree": 0}, "on_each_pair's_order": {"agree": 6, "disagree": 0}, "mean_difference": 0.975, "mean_absolute_difference_as_percent_of_the_mean_size": 6.4, "mean_absolute_difference_in_changes_between_members_as_percent_of_their_mean_size": 37.3}}}, {"quantity": "the monoclinic phase's mean static permittivity", "methods_and_checks": ["DFT, for one domain at 0 K, from structures that the learned potential PET-MAD proposed. Each functional has its own relaxations. Against measurements, the static permittivity of stress-free cells in r²SCAN+rVV10 had errors of −31 to +145% (8 values) in HfO2 and its alloys and −11 to +27% (6 values) in ZrO2 and its alloys."], "members": [{"member": "n = 0 (Zr32O64)", "r²SCAN+rVV10": 19.8, "r²SCAN": 20.1, "PBEsol": 20.6, "LDA": 19.5, "HSE06": 19.2}, {"member": "n = 1 (Zr30Sc2O63)", "r²SCAN+rVV10": 19.3, "r²SCAN": 19.7, "PBEsol": 20.2, "LDA": 19.1, "HSE06": 18.9}, {"member": "n = 2 (Zr28Sc4O62)", "r²SCAN+rVV10": 18.9, "r²SCAN": 19.4, "PBEsol": 19.9, "LDA": 18.7, "HSE06": 18.7}, {"member": "n = 3 (Zr26Sc6O61)", "r²SCAN+rVV10": 18.4, "r²SCAN": 18.8, "PBEsol": 19.4, "LDA": 18.2, "HSE06": 18.1}], "agreement": {"margin": 0.2, "all methods": {"on_each_member's_sign": {"agree": 4, "disagree": 0}, "on_each_pair's_order": {"agree": 5, "disagree": 0, "too_close_to_tell": 1}}, "r²SCAN against r²SCAN+rVV10": {"on_each_member's_sign": {"agree": 4, "disagree": 0}, "on_each_pair's_order": {"agree": 6, "disagree": 0}, "mean_difference": 0.4, "mean_absolute_difference_as_percent_of_the_mean_size": 2.1, "mean_absolute_difference_in_changes_between_members_as_percent_of_their_mean_size": 13.0}, "PBEsol against r²SCAN+rVV10": {"on_each_member's_sign": {"agree": 4, "disagree": 0}, "on_each_pair's_order": {"agree": 6, "disagree": 0}, "mean_difference": 0.925, "mean_absolute_difference_as_percent_of_the_mean_size": 4.8, "mean_absolute_difference_in_changes_between_members_as_percent_of_their_mean_size": 15.2}, "LDA against r²SCAN+rVV10": {"on_each_member's_sign": {"agree": 4, "disagree": 0}, "on_each_pair's_order": {"agree": 6, "disagree": 0}, "mean_difference": -0.225, "mean_absolute_difference_as_percent_of_the_mean_size": 1.2, "mean_absolute_difference_in_changes_between_members_as_percent_of_their_mean_size": 6.5}, "HSE06 against r²SCAN+rVV10": {"on_each_member's_sign": {"agree": 4, "disagree": 0}, "on_each_pair's_order": {"agree": 5, "disagree": 0, "too_close_to_tell": 1}, "mean_difference": -0.375, "mean_absolute_difference_as_percent_of_the_mean_size": 2.0, "mean_absolute_difference_in_changes_between_members_as_percent_of_their_mean_size": 28.3}}}]}